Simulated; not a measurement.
{"formula": "YPdIn2", "space_group": "I4mm", "property": "electric field gradients and quadrupole couplings", "method": {"name": "r²SCAN", "program": "our DFT code", "known_error": "In our tests on 74 crystals, 83 quadrupole couplings of various elements lay typically 10% from the measured ones, and within 25% four times in five, though small ones can be far off."}, "notes": ["The gradients are for atoms at rest. Vzz is the tensor's principal value of largest size. A coupling is the size of eQVzz/h, for the isotope's tabulated quadrupole moment Q (Stone, IAEA, INDC(NDS)-0833, 2021). A site's number counts its element's sites in the structure's order.", "Spin–orbit coupling is left out, which can move the gradients at and beside In. In our tests it moved some heavy elements' by next to nothing, and Bi's in Bi₂Se₃ by over half."], "caution": "Some of these results are doubtful; see the notes after them.", "structure": {"cell": {"a": 13.791, "c": 9.152}, "sites": [["Y", "2a", 0, 0, 0], ["Y", "2a", 0, 0, 0.47], ["Y", "8c", 0.2025, 0.2025, 0.5856], ["Y", "8d", 0.2796, 0, 0.0719], ["Pd", "4b", 0, 0.5, 0.3457], ["Pd", "8c", 0.161, 0.161, 0.927], ["Pd", "8d", 0.215, 0, 0.4346], ["In", "8c", 0.1316, 0.1316, 0.2382], ["In", "8d", 0.1629, 0, 0.7426], ["In", "8d", 0.3826, 0, 0.5964], ["In", "16e", 0.1416, 0.3507, 0.3352]], "relaxed_in": "r²SCAN", "starting_structure": "a calculated one from the Materials Cloud three-dimensional crystals database, as copied in the data set Massive Atomic Diversity"}, "values": {"sites": {"Y1": {"Vzz_1e21_V_per_m2": 5.88, "asymmetry": 0.0}, "Y2": {"Vzz_1e21_V_per_m2": 7.51, "asymmetry": 0.0}, "Y3": {"Vzz_1e21_V_per_m2": -4.03, "asymmetry": 0.35}, "Y4": {"Vzz_1e21_V_per_m2": -4.13, "asymmetry": 0.75}, "Pd1": {"Vzz_1e21_V_per_m2": 2.18, "asymmetry": 0.62, "isotope": "105Pd", "quadrupole_coupling_size_MHz": 34.7, "highest_NQR_line_MHz": 9.78}, "Pd2": {"Vzz_1e21_V_per_m2": -1.9, "asymmetry": 0.68, "isotope": "105Pd", "quadrupole_coupling_size_MHz": 30.3, "highest_NQR_line_MHz": 8.47}, "Pd3": {"Vzz_1e21_V_per_m2": 5.27, "asymmetry": 0.22, "isotope": "105Pd", "quadrupole_coupling_size_MHz": 84.1, "highest_NQR_line_MHz": 25.0}, "In1": {"Vzz_1e21_V_per_m2": -12.3, "asymmetry": 0.68, "Vzz_axis": "towards a neighbouring Pd", "isotope": "115In", "quadrupole_coupling_size_MHz": 230, "highest_NQR_line_MHz": 36.9}, "In2": {"Vzz_1e21_V_per_m2": 15.2, "asymmetry": 0.46, "Vzz_axis": "at right angles to c", "isotope": "115In", "quadrupole_coupling_size_MHz": 284, "highest_NQR_line_MHz": 46.5}, "In3": {"Vzz_1e21_V_per_m2": 4.94, "asymmetry": 0.97, "isotope": "115In", "quadrupole_coupling_size_MHz": 92.2, "highest_NQR_line_MHz": 14.1}, "In4": {"Vzz_1e21_V_per_m2": -7.94, "asymmetry": 0.2, "Vzz_axis": "at 64° to its shortest bond (to Pd)", "isotope": "115In", "quadrupole_coupling_size_MHz": 148, "highest_NQR_line_MHz": 24.6}}}, "ground_state": {"method": "r²SCAN", "program": "our DFT code", "energy_above_hull_meV_per_atom": 0, "magnetic_order": "none"}, "notes_on_the_results": {"notes": ["By Löwdin's projections, In1's p orbital along the axis of Vzz holds 0.94 electrons, and the two across it 0.73 each on average; In2's p orbital along the axis of Vzz holds 0.61 electrons, and the two across it 0.84 each on average; In4's p orbital along the axis of Vzz holds 0.85 electrons, and the two across it 0.71 each on average. These counts move charge from anions to cations, so they compare only between sites with like neighbours, and to about 0.03 electron. In our tests such counts followed large changes of a gradient, but not always those of about 10%.", "The gradient at Pd1, Pd2 and Pd3 is what is left of large parts that cancel. In our repeats of gradients over 0.3 × 10²¹ V/m² that passed our other checks, our DFT code's and VASP's sizes differed by over a quarter at 3 of 36 sites of Pd and 12 of 55 of Pt.", "At Y1, Y2, Y3, Y4, Pd1, Pd2 and Pd3, a coarser mesh of k-points may change the gradient by up to a quarter, or by 0.04 × 10²¹ V/m² where it is small.", "Where the asymmetry is near 1, Vzz's sign and axis say little.", "The remaining notes are on the crystal's structure and ground state.", "Learned potentials relaxed some other structures of this formula and put them higher, and DFT didn't calculate them, so one may still be lower."]}, "run_times": {"this_property": ["Our DFT code, r²SCAN single point with electric field gradients, 2 runs (40 atoms): 77 s (81 k-points) and 93 s (160 k-points) on 16 vCPUs (AMD EPYC).", "Our DFT code, r²SCAN single point (40 atoms, 108 k-points): 2.1 min on 16 vCPUs (AMD EPYC).", "Together these used 78 vCPU-minutes."]}}